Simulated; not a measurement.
{"formula": "Ho6Co2Ga", "space_group": "Immm", "property": "magnetic moments under pressure", "method": {"name": "r²SCAN, from cells of slightly less and more volume with the shape and atoms relaxed, at 0 K", "program": "our DFT code", "known_error": "In our tests of r²SCAN on three strongly magnetic metals, the net moment's fall with pressure was within 12% of the measured one in two of them, but three times too small in YFe₂, and in 29 crystals whose d ln m/d ln V was 1 or more, another meta-GGA found no magnetic order in half, and typically differed by a factor of two in the rest; none of those tests used our PAW files with 4f in the core."}, "notes": ["The remaining notes are on the crystal's structure and ground state.", "Ho is calculated as trivalent, with its 4f electrons held in the core, so their moment and levels are left out. Its PAW file is pslibrary's, regenerated with an added f projector that was set by agreement with VASP.", "r²SCAN puts the magnetic metals Cr, Fe and Co too low in energy beside many of their compounds, so one that has been made can seem unstable, most of all where that element is among its competing phases.", "r²SCAN can give a metal moments that are too large, or that the real one lacks, and can choose the wrong order."], "caution": "The crystal's structure or ground state is in some doubt; see the notes after the results.", "structure": {"cell": {"a": 9.258, "b": 9.447, "c": 9.742}, "sites": [["Ho", "8l", 0, 0.2957, 0.2298], ["Ho", "8m", 0.2003, 0, 0.1816], ["Ho", "8n", 0.2844, 0.3167, 0], ["Co", "4g", 0, 0.1206, 0], ["Co", "4i", 0, 0, 0.3883], ["Ga", "2b", 0, 0.5, 0.5], ["Ga", "2d", 0.5, 0, 0.5]], "relaxed_in": "r²SCAN", "starting_structure": "a measured one from the Crystallography Open Database"}, "values": {"log_moment_slope_with_log_volume": 4.96, "hydrostatic_bulk_modulus_GPa": 57.9}, "ground_state": {"method": "r²SCAN", "program": "our DFT code", "energy_above_hull_meV_per_atom": 16, "magnetic_order_without_4f_moments": "antiferromagnetic", "kind_of_order_is_decided_in_this_method": false}, "notes_on_the_results": {"notes": ["With 2% less and more volume (steps of 0.02 in ln V), and the shape and atoms relaxed, in the same magnetic order, the pressure changes by +1.21 and −1.11 GPa, which is a bulk modulus of 57.9 GPa. Each 1% of volume changes a by 0.31%, b by 0.40% and c by 0.29%.", "The integral of the spin density's size, which is 0.36 μB per atom, changes by −9.93% when squeezed and by +9.91% when stretched, so d ln m/d ln V is 4.96.", "The remaining notes are on the crystal's structure and ground state.", "Started from a learned potential's guess instead, DFT relaxes the crystal into another form, with space group Immm and 23.49 Å³ per atom, which is 4 meV per atom lower.", "The magnetic order is undecided, since the lowest states are too close to rank with confidence."]}, "run_times": {"this_property": ["Our DFT code, r²SCAN relaxation in a fixed cell, 6 runs (36 atoms, 120 k-points, spin-polarised): from 3.2 min (4 steps) to 4.8 min (3 steps) on 16 vCPUs, summing to 25 min."]}}